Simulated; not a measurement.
{"title": "Co-reactant's ligand exchange, on hydroxylated α-Al₂O₃(0001), with 15.3 bridging OH per nm²: first SiH₂Cl₂ binds at O–H and loses Cl as HCl; and in this step H₂O replaces the grafted group's Cl with OH, releasing HCl", "sort": "co-reactant's ligand exchange", "process": "Steps of this sort occur in a co-reactant's half-cycle of atomic layer deposition. These molecules and this surface are one of many combinations that were calculated for comparison, and need not be a working process.", "equation": "O–SiH₂Cl* + H₂O → O–SiH₂(OH)* + HCl", "notation": "A star marks what is bound to the surface. The atoms before a grafted atom count the surface's hydrogens that its ligands have taken, and it may be bonded to more.", "surface": "hydroxylated α-Al₂O₃(0001), with 15.3 bridging OH per nm², carrying the product of O–H* + SiH₂Cl₂ → O–SiH₂Cl* + HCl. Its Si atom is bonded to one O of the face's own", "molecules": ["SiH₂Cl₂, dichlorosilane (DCS)", "H₂O, water", "HCl, hydrogen chloride"], "series": [{"series": "on several surfaces: first SiH₂Cl₂ binds at X–H and loses Cl as HCl; and in this step H₂O replaces the grafted group's Cl with OH, releasing HCl", "what_changes": "the surface", "here": "hydroxylated α-Al₂O₃(0001), with 15.3 bridging OH per nm²"}, {"series": "on hydroxylated α-Al₂O₃(0001), with 15.3 bridging OH per nm²: first SiH₂L₂ binds at O–H and loses L as HL; and in this step H₂O replaces the grafted group's L with OH, releasing HL", "what_changes": "the ligand L", "here": "Cl"}, {"series": "on hydroxylated α-Al₂O₃(0001), with 15.3 bridging OH per nm²: first a precursor of Si binds at O–H and loses Cl as HCl; and in this step H₂O replaces the grafted group's Cl with OH, releasing HCl", "what_changes": "the rest of the precursor", "here": "SiH₂Cl₂"}], "method": {"slab": "The slab was cut from the bulk crystal, with 4 Al–O₃–Al layers, of which the lowest is held. Each outer Al was replaced by three H. Its back is bare and relaxed. The cell has r²SCAN+rVV10's own lattice constants. For this record DFT relaxed all but the 35 held atoms of the slab's 157 (Al₄₉SiH₂₂O₈₄Cl), in a periodic cell of 12.58 by 12.58 Å at 120° (1.37 nm²) that is 22.5 Å high. Any DFT that went into making the slab beforehand, as for its lattice constants, was done in our DFT code, another plane-wave PAW code.", "dft": "Plane-wave PAW DFT in VASP 6.6.1, with a cutoff of 500 eV, the Γ point alone, Gaussian smearing of 0.01 eV and a dipole correction. Each gas is one molecule in a box, at the same cutoff. The PAW datasets are VASP's Al, Cl_h, H_GW, O_GW_new and Si, whose projectors are applied in real space on slabs. Structures were converged on r²SCAN+rVV10's own forces, to 0.03 eV/Å unless a doubt says otherwise, by our optimiser, in which a learned potential only chooses the next point. Each energy is then a single point from a fresh start, with its total moment held at a whole number. Where a closed shell on a slab had orbitals that polarise easily, or a narrow gap, a start with opposed moments was tried too, and a triplet if that won, if the gap was narrow or, in r²SCAN+rVV10, if one atom had filled and empty levels close together. A molecule with a small gap was tried at other total moments. Other methods began from r²SCAN+rVV10's moments, and on a slab kept an open shell's total. The lowest state is given, and that search can miss a lower one. The values in HSE06-D3(BJ), rev-vdW-DF2 and RPBE are such single points on r²SCAN+rVV10's structures, and not those methods' own minima or saddles. RPBE has no dispersion term, so can put a state that dispersion binds, as it does a large adsorbed molecule, far too high. Short launches in RPBE start each run, seed its spins, and print the charges of r²SCAN+rVV10's orbitals, which they then hold still. Their energies and forces, of which VASP can warn, aren't used.", "search": "Paths were searched with the potential PET-MAD (PET-MAD-S 1.6, learned from r²SCAN without spin), with D3(BJ) added. From 3 choices of reacting atoms it relaxed 230 poses with the bonds half made, tried to climb from 34 of them to saddles, and drove the bonds from 20 other starts, and found 14 paths, repeats included. The choices were of these sorts: at the grafted Si, with the molecule's hydrogen going straight to the Cl; at the grafted Si, with the molecule's proton passed on by an OH bonded to two Al. A second learned potential made 168 further searches for saddles and relaxed 200 poses of the adsorbed gas. The path that is given began as the second potential's proposal. 7 of the lowest paths were then tried in DFT. The record gives one that runs downhill from the gas if there is one, and otherwise the lowest, preferring those without side reactions. Each saddle has a negative curvature in DFT, and was followed down on both sides. A lower path, or another reaction altogether, may exist. Any barrier between the gas and the path's start wasn't searched for in DFT.", "zero_point_terms": "They are harmonic, from the vibrations of 8 atoms at and around the reacting bonds, with all the others held. Each is for r²SCAN+rVV10's own states, and needn't suit a method whose value is between others. DFT's are from central differences of 0.03 Å, which soften the turning of an X–H, so that a free H₂'s or HF's reads up to about 200i cm⁻¹. "}, "known_errors": ["This sort of step missed our check against measurements. Against 4 measured apparent activation energies, of silanes with silica's OH and of water with Al–CH₃, with zero-point terms added, r²SCAN+rVV10 was off by 0.27 eV on average (31% of their mean size), and too low in 2. On the same structures the error was 0.26 eV (30%) in HSE06-D3(BJ), 0.28 eV (33%) in rev-vdW-DF2, 0.48 eV (56%) in RPBE. Of 5 differences over 0.3 eV between those cases, r²SCAN+rVV10 had the right sign in 3, and was off by 0.45 eV (55%) on average. One reference was measured in supercritical CO₂, and one is our slope through two measured rates. No barrier of a metal precursor, or on a nitride, was checked. As a rough test of energies, one molecule's ligand exchanges in r²SCAN+rVV10 released this share of a whole cycle's measured heat, which includes the film's condensation: 72% for Al₂O₃. These checks, and any counts of repeated searches, are from calculations in our DFT code, another code. On our DFT code's structures for 81 cases, VASP's barriers and energies differed from that code's by a mean 0.016 eV in r²SCAN+rVV10 (1.4% of their mean size), by 0.009 eV or less in HSE06-D3(BJ) and RPBE (under 1%), and by 0.031 eV in rev-vdW-DF2 (3%). In the 38 quickest of 64 cases that were repeated whole, r²SCAN+rVV10's values differed by a median 0.013 eV (1%). But three of those searches ended with another path or site, and had values up to fourfold, or 1.5 eV, apart.", "In 97 random steps of this kind, searched with one potential, a second search with twice the tries found a path more than 0.1 eV lower, or one with no barrier, in 16, where barriers averaged 0.9 eV. Three slower ones hadn't ended, and neither search can find a mechanism that wasn't among its routes.", "In our DFT code, a finer k-mesh moved barriers and reaction energies by under 0.01 eV on average (under 1%), and by 0.17 eV at most.", "Energies are electronic ones, extrapolated to no smearing, with no zero-point, thermal or entropy terms and no spin–orbit coupling. They hold for this slab and coverage, and the slab's size wasn't varied for this case."], "reacting_bonds": {"site_and_mechanism": "at the grafted Si, with the molecule's hydrogen going straight to the Cl", "bonds_to_form": ["H159–Cl157", "Si154–O158"], "bonds_to_break": ["O158–H159", "Si154–Cl157"]}, "outcome": "Two saddles were found on the path. The path's largest rise is from the path's start to the products apart.", "values": [{"quantity": "barrier", "definition": "The energy of saddle 1 less that of the path's start. It's the path's largest rise from a minimum to a later saddle. In RPBE, another of the path's saddles or minima gives a larger value, which is the one given.", "eV": {"r²SCAN+rVV10": 0.6, "HSE06-D3(BJ)": 0.55, "rev-vdW-DF2": 0.53, "RPBE": 0.51}, "agreement": "The slab's 3 methods with dispersion span 0.07 eV, or 12% of r²SCAN+rVV10's value.", "zero_point_term_to_add_eV": {"r²SCAN+rVV10": -0.02}}, {"quantity": "saddle's energy from the gas", "definition": "The energy of saddle 1 less that of the reactants apart. It's negative where the saddle lies below the gas's level. In RPBE, another of the path's saddles or minima gives a larger value, which is the one given.", "eV": {"r²SCAN+rVV10": -0.08, "HSE06-D3(BJ)": -0.09, "rev-vdW-DF2": -0.1, "RPBE": 0.38}, "agreement": "The slab's 3 methods with dispersion agree on the sign, and span 0.02 eV. RPBE, without dispersion, has the opposite sign to r²SCAN+rVV10.", "zero_point_term_to_add_eV": {"r²SCAN+rVV10": 0.09}}, {"quantity": "reverse barrier", "definition": "The energy of saddle 1 less that of intermediate 3. It's the largest such rise on the way back from the path's end. In RPBE, another of the path's saddles or minima gives a larger value, which is the one given.", "eV": {"r²SCAN+rVV10": 0.32, "HSE06-D3(BJ)": 0.28, "rev-vdW-DF2": 0.27, "RPBE": 0.26}, "agreement": "The slab's 3 methods with dispersion span 0.05 eV, or 16% of r²SCAN+rVV10's value.", "zero_point_term_to_add_eV": {"r²SCAN+rVV10": -0.01}}, {"quantity": "largest rise", "definition": "Each method's own largest rise from one state to a later one, between the reactants and the products, among the states that it calculated. In r²SCAN+rVV10 it's from the path's start to the products apart.", "eV": {"r²SCAN+rVV10": 0.69, "HSE06-D3(BJ)": 0.72, "rev-vdW-DF2": 0.67, "RPBE": 0.51}, "agreement": "The slab's 3 methods with dispersion span 0.05 eV, or 7% of r²SCAN+rVV10's value.", "zero_point_term_to_add_eV": {"r²SCAN+rVV10": -0.14}}, {"quantity": "adsorption energy", "definition": "The energy of the path's start less that of the reactants apart. It's negative where the gas binds, before it reacts. Only places near the reacting sites were searched.", "eV": {"r²SCAN+rVV10": -0.69, "HSE06-D3(BJ)": -0.63, "rev-vdW-DF2": -0.63, "RPBE": -0.13}, "agreement": "The slab's 3 methods with dispersion agree on the sign, and span 0.06 eV, or 9% of r²SCAN+rVV10's value. RPBE, without dispersion, has the same sign as r²SCAN+rVV10.", "zero_point_term_to_add_eV": {"r²SCAN+rVV10": 0.11}}, {"quantity": "reaction energy", "definition": "The energy of the products apart less that of the reactants apart. It's negative where the step releases energy. The surface after was relaxed from this path's end, and may not be in its lowest form.", "eV": {"r²SCAN+rVV10": 0.0, "HSE06-D3(BJ)": 0.08, "rev-vdW-DF2": 0.05, "RPBE": 0.12}, "agreement": "The slab's 3 methods with dispersion span 0.08 eV.", "zero_point_term_to_add_eV": {"r²SCAN+rVV10": -0.03}}, {"quantity": "reaction energy to the lowest product found", "definition": "The same equation's energy, to the lowest product of a separate search over sites and conformers, which a learned potential proposed and DFT relaxed. No path to that product was calculated. This case's series take this value. Its route or site, before it relaxed: at the grafted Si, with the molecule's proton passed on by an OH bonded to two Al. In it O122 is bonded to H159, Al108 and Al101; Si154 is bonded to H155, H156, O114 and O158; O158 is bonded to H160 and Si154; H159 is bonded to O122.", "eV": {"r²SCAN+rVV10": -0.16, "HSE06-D3(BJ)": -0.06, "rev-vdW-DF2": -0.12, "RPBE": -0.06}, "agreement": "The slab's 3 methods with dispersion agree on the sign, and span 0.10 eV, or 62% of r²SCAN+rVV10's value. RPBE, without dispersion, has the same sign as r²SCAN+rVV10."}, {"quantity": "reaction energy before anything leaves", "definition": "The energy of the path's end less that of the reactants apart.", "eV": {"r²SCAN+rVV10": -0.34, "HSE06-D3(BJ)": -0.25, "rev-vdW-DF2": -0.29, "RPBE": 0.13}, "agreement": "The slab's 3 methods with dispersion agree on the sign, and span 0.09 eV, or 26% of r²SCAN+rVV10's value. RPBE, without dispersion, has the opposite sign to r²SCAN+rVV10.", "zero_point_term_to_add_eV": {"r²SCAN+rVV10": 0.0}}, {"quantity": "desorption energy of what leaves", "definition": "The energy of the products apart less that of the path's end. It includes the surface's relaxation afterwards, and no barrier to it was searched for.", "eV": {"r²SCAN+rVV10": 0.34, "HSE06-D3(BJ)": 0.34, "rev-vdW-DF2": 0.34, "RPBE": -0.01}, "agreement": "The slab's 3 methods with dispersion agree on the sign, and span 0.00 eV, or 0% of r²SCAN+rVV10's value.", "zero_point_term_to_add_eV": {"r²SCAN+rVV10": -0.03}}], "rate_constants": {"about": "log₁₀ of rates in s⁻¹ over one saddle at one site, by harmonic transition-state theory. Each takes its method's energies, and r²SCAN+rVV10's quantum vibrations of the atoms that the zero-point terms cover, with those under 50 cm⁻¹ raised to that. The spread is that of the methods with dispersion. It isn't the whole error, since tunnelling, other paths, anharmonic motion and the other atoms' entropy are left out. None is given where a barrier is too low for the theory, or from a molecule that the method binds by under 3kT. They haven't been checked against measurements, and aren't rates of growth or etching.", "tables": [{"of": "From the gas over saddle 1. It's for a free site and an ideal gas at 1 Torr, and holds while adsorbed molecules mostly desorb again. None is given where they would mostly fill the site. In RPBE another saddle or minimum gives a larger rise, so there the step is probably slower. ", "rates": [{"celsius": 100, "log10_per_second": {"r²SCAN+rVV10": 2.0, "HSE06-D3(BJ)": 2.0, "rev-vdW-DF2": 2.2, "RPBE": -3.8}, "spread_in_decades": 0.2}, {"celsius": 200, "log10_per_second": {"r²SCAN+rVV10": 1.9, "HSE06-D3(BJ)": 2.0, "rev-vdW-DF2": 2.1, "RPBE": -2.7}, "spread_in_decades": 0.2}, {"celsius": 300, "log10_per_second": {"r²SCAN+rVV10": 1.9, "HSE06-D3(BJ)": 1.9, "rev-vdW-DF2": 2.0, "RPBE": -1.9}, "spread_in_decades": 0.1}, {"celsius": 400, "log10_per_second": {"r²SCAN+rVV10": 1.9, "HSE06-D3(BJ)": 2.0, "rev-vdW-DF2": 2.0, "RPBE": -1.3}, "spread_in_decades": 0.1}]}, {"of": "From the path's start over saddle 1. The molecule can desorb instead, so this doesn't rank gases by how readily they react. In RPBE another saddle or minimum gives a larger rise, so there the step is probably slower. ", "rates": [{"celsius": 100, "log10_per_second": {"r²SCAN+rVV10": 4.4, "HSE06-D3(BJ)": 5.1, "rev-vdW-DF2": 5.4, "RPBE": null}, "spread_in_decades": 1.0}, {"celsius": 200, "log10_per_second": {"r²SCAN+rVV10": 6.1, "HSE06-D3(BJ)": 6.6, "rev-vdW-DF2": 6.9, "RPBE": null}, "spread_in_decades": 0.8}, {"celsius": 300, "log10_per_second": {"r²SCAN+rVV10": 7.2, "HSE06-D3(BJ)": 7.6, "rev-vdW-DF2": 7.8, "RPBE": null}, "spread_in_decades": 0.6}, {"celsius": 400, "log10_per_second": {"r²SCAN+rVV10": 7.9, "HSE06-D3(BJ)": 8.3, "rev-vdW-DF2": 8.5, "RPBE": null}, "spread_in_decades": 0.6}]}, {"of": "Backwards from intermediate 3 over saddle 1. The molecule can desorb instead, so this doesn't rank gases by how readily they react. In RPBE another saddle or minimum gives a larger rise, so there the step is probably slower.", "rates": [{"celsius": 100, "log10_per_second": {"r²SCAN+rVV10": 8.3, "HSE06-D3(BJ)": 8.8, "rev-vdW-DF2": 9.0, "RPBE": null}, "spread_in_decades": 0.7}, {"celsius": 200, "log10_per_second": {"r²SCAN+rVV10": 9.3, "HSE06-D3(BJ)": 9.7, "rev-vdW-DF2": 9.8, "RPBE": null}, "spread_in_decades": 0.5}, {"celsius": 300, "log10_per_second": {"r²SCAN+rVV10": 10.0, "HSE06-D3(BJ)": 10.3, "rev-vdW-DF2": 10.4, "RPBE": null}, "spread_in_decades": 0.4}, {"celsius": 400, "log10_per_second": {"r²SCAN+rVV10": 10.4, "HSE06-D3(BJ)": 10.7, "rev-vdW-DF2": 10.8, "RPBE": null}, "spread_in_decades": 0.4}]}]}, "notes": ["O158–H159 parted between intermediate 3 and the path's end, along a rough scan that rose by 0.09 eV at most and stayed below the highest saddle.", "Where two minima follow each other on the path, the saddle between them wasn't located. They can differ in conformation or in bonding.", "HSE06-D3(BJ)'s exact exchange is on VASP's coarser grid (PRECFOCK = Fast). "], "states": {"about": "All of these are r²SCAN+rVV10's, unless a key names another method. An atom's number is its place in the cell, and a bonded neighbour is any atom within about 1.3 times the sum of the covalent radii, which at a saddle can be a mere contact. Energies count from the surface before the step, with any arriving gas far away. An imaginary wavenumber is from DFT's curvature along a direction that the optimiser's model gave, so its size is roughly a lower limit. Stiff vibrations are the harmonic ones above 1300 cm⁻¹, of the atoms around the reacting bonds alone. A slab's gap and edges are those of the whole thin slab at its k-points, surface states and underside included, so they aren't the material's own. Where a molecule has no bound empty level, its LUMO is a state of its box. The dipole is the whole cell's, and is positive where its positive end is on top. Bader's charges are from VASP's smooth valence density, in basins that critic2 found, and in tests lay up to 0.23 e from those of our DFT code (about 6% of Si's, and 10% of H's). ", "in_order": [{"state": "the surface before the step", "is": "a minimum", "lengths_Å": {"Si154–Cl157": 2.09}, "stiff_vibrations_per_cm": [2214, 2242], "bonded_neighbours_Å": {"Si154": "H155 1.48, H156 1.48, O114 1.61, Cl157 2.09", "Cl157": "Si154 2.09"}, "bader_charges_e": {"Si154": 2.87, "Cl157": -0.77}, "gap_eV": {"r²SCAN+rVV10": 5.22, "HSE06-D3(BJ)": 5.94}, "band_edges_from_the_vacuum_eV": {"r²SCAN+rVV10": {"highest_filled": -6.02, "lowest_empty": -0.79}, "HSE06-D3(BJ)": {"highest_filled": -6.78, "lowest_empty": -0.84}}, "dipole_e_Å": 0.51}, {"state": "the arriving gas", "is": "a molecule of H₂O", "lengths_Å": {"O158–H159": 0.96}, "stiff_vibrations_per_cm": [1629, 3778, 3882], "bonded_neighbours_Å": {"O158": "H159 0.96, H160 0.96", "H159": "O158 0.96"}, "bader_charges_e": {"O158": -1.25, "H159": 0.62}, "homo_lumo_gap_eV": {"r²SCAN+rVV10": 7.19, "HSE06-D3(BJ)": 7.95}}, {"state": "the path's start", "is": "a minimum", "energy_eV": -0.69, "lengths_Å": {"H159–Cl157": 2.78, "Si154–O158": 3.79, "O158–H159": 0.99, "Si154–Cl157": 2.14}, "stiff_vibrations_per_cm": [1623, 2246, 2290, 3271, 3820], "bonded_neighbours_Å": {"Si154": "H155 1.46, H156 1.48, O114 1.63, Cl157 2.14", "Cl157": "Si154 2.14", "O158": "H160 0.96, H159 0.99", "H159": "O158 0.99"}, "bader_charges_e": {"Si154": 2.85, "Cl157": -0.79, "O158": -1.32, "H159": 0.66, "sum over the atoms from the gas": -0.02}, "gap_eV": {"r²SCAN+rVV10": 5.34, "HSE06-D3(BJ)": 6.07}, "dipole_e_Å": 0.35}, {"state": "saddle 1", "is": "a saddle", "energy_eV": -0.08, "lengths_Å": {"H159–Cl157": 2.08, "Si154–O158": 5.32, "O158–H159": 1.0, "Si154–Cl157": 3.58}, "angles_deg": {"O158–H159–Cl157": 172, "Si154–Cl157–H159": 103, "H159–O158–Si154": 35, "Cl157–Si154–O158": 34}, "stiff_vibrations_per_cm": [1642, 2275, 2311, 3168, 3824], "bonded_neighbours_Å": {"Si154": "H155 1.46, H156 1.47, O114 1.62, O121 1.76", "Cl157": "none", "O158": "H160 0.96, H159 1.00", "H159": "O158 1.00"}, "bader_charges_e": {"Si154": 2.9, "Cl157": -0.79, "O158": -1.32, "H159": 0.67}, "gap_eV": {"r²SCAN+rVV10": 4.4, "HSE06-D3(BJ)": 5.01}, "dipole_e_Å": -0.17, "other_bonds_since_the_reactants": "O121–Si154 formed, and Al100–O121 parted"}, {"state": "intermediate 1", "is": "a minimum", "energy_eV": -0.13, "lengths_Å": {"H159–Cl157": 2.07, "Si154–O158": 5.5, "O158–H159": 1.0, "Si154–Cl157": 4.49}, "other_bonds_since_the_reactants": "O121–Si154 formed, and Al100–O121 parted"}, {"state": "intermediate 2", "is": "a minimum", "energy_eV": -0.19, "lengths_Å": {"H159–Cl157": 2.15, "Si154–O158": 4.22, "O158–H159": 0.99, "Si154–Cl157": 4.26}, "other_bonds_since_the_reactants": "O121–Si154 formed, and Al100–O121 parted"}, {"state": "saddle 2", "is": "a saddle", "energy_eV": -0.1, "lengths_Å": {"H159–Cl157": 2.13, "Si154–O158": 3.06, "O158–H159": 0.99, "Si154–Cl157": 4.52}, "angles_deg": {"O158–H159–Cl157": 165, "Si154–Cl157–H159": 44, "H159–O158–Si154": 96, "Cl157–Si154–O158": 43}, "stiff_vibrations_per_cm": [1625, 2283, 2312, 3268, 3822], "bonded_neighbours_Å": {"Si154": "H156 1.46, H155 1.47, O114 1.62, O121 1.76", "Cl157": "none", "O158": "H160 0.96, H159 0.99", "H159": "O158 0.99"}, "bader_charges_e": {"Si154": 2.91, "Cl157": -0.8, "O158": -1.33, "H159": 0.67}, "gap_eV": {"r²SCAN+rVV10": 4.5, "HSE06-D3(BJ)": 5.11}, "dipole_e_Å": -0.15, "other_bonds_since_the_reactants": "O121–Si154 formed, and Al100–O121 parted"}, {"state": "intermediate 3", "is": "a minimum", "energy_eV": -0.41, "lengths_Å": {"H159–Cl157": 1.79, "Si154–O158": 1.9, "O158–H159": 1.06, "Si154–Cl157": 4.27}, "stiff_vibrations_per_cm": [1590, 2208, 2255, 2261, 3773], "bonded_neighbours_Å": {"Si154": "H155 1.47, H156 1.47, O114 1.63, O158 1.90, O121 1.99", "Cl157": "none", "O158": "H160 0.97, H159 1.06, Si154 1.90", "H159": "O158 1.06"}, "bader_charges_e": {"Si154": 2.94, "Cl157": -0.75, "O158": -1.39, "H159": 0.64}, "gap_eV": {"r²SCAN+rVV10": 5.19, "HSE06-D3(BJ)": 5.76}, "dipole_e_Å": 0.19, "other_bonds_since_the_reactants": "O121–Si154 formed"}, {"state": "the path's end", "is": "a minimum", "energy_eV": -0.34, "lengths_Å": {"H159–Cl157": 1.42, "Si154–O158": 1.74, "O158–H159": 1.4, "Si154–Cl157": 4.05}, "stiff_vibrations_per_cm": [1390, 2259, 2264, 3787], "bonded_neighbours_Å": {"Si154": "H155 1.47, H156 1.47, O114 1.62, O158 1.74", "Cl157": "H159 1.42", "O158": "H160 0.96, Si154 1.74", "H159": "Cl157 1.42"}, "bader_charges_e": {"Si154": 2.93, "Cl157": -0.57, "O158": -1.4, "H159": 0.49}, "gap_eV": {"r²SCAN+rVV10": 5.21, "HSE06-D3(BJ)": 5.9}, "dipole_e_Å": 0.49}, {"state": "the surface after the step", "is": "a minimum", "lengths_Å": {"Si154–O158": 1.64}, "stiff_vibrations_per_cm": [2189, 2236, 3437], "bonded_neighbours_Å": {"Si154": "H155 1.48, H156 1.49, O158 1.64, O114 1.65", "O158": "H160 0.98, Si154 1.64"}, "bader_charges_e": {"Si154": 2.95, "O158": -1.5}, "gap_eV": {"r²SCAN+rVV10": 5.35, "HSE06-D3(BJ)": 6.09}, "band_edges_from_the_vacuum_eV": {"r²SCAN+rVV10": {"highest_filled": -6.36, "lowest_empty": -1.01}, "HSE06-D3(BJ)": {"highest_filled": -7.12, "lowest_empty": -1.03}}, "dipole_e_Å": 0.25}, {"state": "the leaving gas", "is": "a molecule of HCl", "lengths_Å": {"H159–Cl157": 1.28}, "stiff_vibrations_per_cm": [2973], "bonded_neighbours_Å": {"Cl157": "H159 1.28", "H159": "Cl157 1.28"}, "bader_charges_e": {"Cl157": -0.3, "H159": 0.3}, "homo_lumo_gap_eV": {"r²SCAN+rVV10": 7.8, "HSE06-D3(BJ)": 8.31}}]}, "structures": {"about": "Positions in Å of the reacting groups and the atoms that hold them, with the vacuum along +z. The slab is periodic in its plane, so two bonded atoms may be printed a cell apart. The minima and saddles are r²SCAN+rVV10's.", "the path's start": "O114 1.64 6.66 12.71; O121 0.65 4.38 12.65; Si154 1.51 6.16 14.25; H155 1.92 4.85 14.75; H156 0.20 6.56 14.80; Cl157 2.88 7.34 15.40; O158 0.99 9.87 14.87; H159 1.65 9.53 14.22; H160 1.20 9.41 15.69", "saddle 1": "O114 1.58 6.61 12.58; O121 0.61 4.38 13.00; Si154 1.30 5.73 13.91; H155 2.31 5.17 14.80; H156 0.20 6.31 14.70; Cl157 3.59 8.08 15.33; O158 2.31 10.84 14.94; H159 2.67 9.92 15.00; H160 2.27 11.13 15.86", "saddle 2": "O114 1.55 6.63 12.59; O121 0.63 4.37 12.96; Si154 1.20 5.74 13.90; H155 2.28 5.34 14.81; H156 0.02 6.14 14.67; Cl157 4.17 8.86 15.27; O158 1.10 8.59 15.00; H159 2.07 8.77 14.93; H160 0.94 8.53 15.94", "the path's end": "O114 1.60 6.69 12.68; O121 0.66 4.39 12.68; Si154 1.36 6.27 14.22; H155 2.29 5.30 14.82; H156 -0.02 6.06 14.68; Cl157 4.32 8.69 15.56; O158 1.71 7.75 15.08; H159 3.01 8.25 15.24; H160 1.37 7.72 15.98"}, "run_times": ["search for the lowest product with the learned potential PET-MAD and D3(BJ), 2 runs (159 to 160 atoms): 459 to 548 s each on 16 vCPUs (AMD EPYC).", "first guesses at the step's saddles with the learned potential PET-MAD and D3(BJ), 2 runs (159 to 160 atoms): 476 to 818 s each on 16 vCPUs (AMD EPYC).", "relaxations with a learned potential, and not DFT, 3 runs (157 to 160 atoms): 37 to 57 s each on one shared H100.", "checks of the proposed structures with the learned potential PET-MAD and D3(BJ), 3 runs (159 to 160 atoms): 42 to 179 s each on 8 vCPUs (AMD EPYC, Intel Xeon).", "r²SCAN+rVV10 relaxation in VASP, with the learned potential PET-MAD choosing the steps (154 atoms): 700 s on 16 vCPUs (AMD EPYC).", "r²SCAN+rVV10 single point in VASP, after a rough start in RPBE, 23 runs (154 to 160 atoms): 244 to 456 s each on 32 vCPUs (AMD EPYC, Intel Xeon).", "r²SCAN+rVV10 relaxation of a molecule in VASP, with the learned potential PET-MAD choosing the steps, 3 runs (2 to 5 atoms): 92 to 144 s each on 8 vCPUs (AMD EPYC, Intel Xeon).", "r²SCAN+rVV10 single point of a molecule in VASP, after a rough start in RPBE, 3 runs (2 to 5 atoms): 86 to 125 s each on 8 vCPUs (AMD EPYC, Intel Xeon).", "r²SCAN+rVV10 relaxation in VASP, with the learned potential PET-MAD choosing the steps, 15 runs (157 to 160 atoms): 349 to 1,905 s each on 32 vCPUs (AMD EPYC, Intel Xeon).", "relaxations with the learned potential PET-MAD and D3(BJ), 2 runs (157 to 158 atoms): 120 to 162 s each on 16 vCPUs (Intel Xeon).", "search for the step's paths with the learned potential PET-MAD and D3(BJ) (160 atoms): 14,971 s on 16 vCPUs (AMD EPYC).", "searches for saddles and their ends with a learned potential, and not DFT, 3 runs (160 atoms): 22 to 549 s each on one shared H100.", "turning groups about their bonds, with no energies: 3 s on 4 vCPUs (AMD EPYC).", "r²SCAN+rVV10 search for saddles and their ends in VASP, with the learned potential PET-MAD choosing the steps (160 atoms): 17,928 s on 32 vCPUs (Intel Xeon).", "rev-vdW-DF2 single point in VASP, after a rough start in RPBE, 8 runs (157 to 160 atoms): 218 to 425 s each on 16 vCPUs (AMD EPYC, Intel Xeon).", "RPBE single point in VASP, after a rough start in RPBE, 8 runs (157 to 160 atoms): 190 to 275 s each on 16 vCPUs (AMD EPYC).", "HSE06-D3(BJ) single point in VASP, after a rough start in RPBE, 8 runs (157 to 160 atoms): 648 to 1,454 s each on 32 vCPUs (AMD EPYC, Intel Xeon).", "rev-vdW-DF2 single point of a molecule in VASP, after a rough start in RPBE, 2 runs (2 to 3 atoms): 31 to 34 s each on 8 vCPUs (AMD EPYC).", "RPBE single point of a molecule in VASP, after a rough start in RPBE, 2 runs (2 to 3 atoms): 17 to 19 s each on 8 vCPUs (AMD EPYC).", "HSE06-D3(BJ) single point of a molecule in VASP, after a rough start in RPBE, 2 runs (2 to 3 atoms): 25 to 26 s each on 8 vCPUs (AMD EPYC).", "r²SCAN+rVV10 force constants by finite differences in VASP, 7 runs (157 to 160 atoms): 2,598 to 10,618 s each on 32 vCPUs (AMD EPYC, Intel Xeon).", "r²SCAN+rVV10 force constants by finite differences in VASP, 2 runs (2 to 3 atoms): 307 to 363 s each on 8 vCPUs (AMD EPYC)."]}